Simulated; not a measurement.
{"formula": "Cs3Ce2YS6", "space_group": "C2/m", "property": "refractive index and optical absorption", "method": {"name": "r²SCAN+rVV10 by independent particles, moved to HSE06's gap, without excitons, local fields, phonons or spin–orbit coupling", "program": "dft", "known_error": "We have no test on magnets, and in our tests on 54 other crystals with direct gaps over 1.2 eV, it missed the refractive index measured below the gap by 3% on average."}, "notes": ["Spin–orbit coupling, which is left out, splits a partly filled f shell, and may change the gap and this spectrum markedly.", "The onsets share the error of HSE06's gap. We have no test on such magnets, and in our tests on 44 magnetic insulators of 3d metals HSE06 missed the measured gap by 0.7 eV on average.", "Coordinates of k are in the reciprocal axes of the conventional cell.", "The remaining notes are on the crystal's structure and ground state.", "r²SCAN leaves the 4f electron of trivalent Ce at the Fermi level, which can make an insulator a metal. A partly filled 4f shell has several states in r²SCAN, and a calculation can end in one that is up to 0.1 eV per atom above the lowest.", "Beside the open 4f shell of trivalent Ce, Eu or Yb, the gap in r²SCAN+rVV10 usually opens at the 4f levels, and was 4 to 8 times too narrow in our tests on five oxides.", "r²SCAN+rVV10 can choose the wrong magnetic order, or give one to a crystal that really has none."], "caution": "Some of these results are doubtful; see the notes after them.", "values": {"refractive_index_at_long_wavelengths": 2.01, "electronic_permittivity": 4.05, "refractive_index_at_589_nm": 2.07, "refractive_index_at_589_nm_by_polarisation": {"perpendicular to the ab plane": 2.02, "along a": 2.09, "along b": 2.09}, "birefringence_at_long_wavelengths": 0.06, "birefringence_at_589_nm": 0.071, "abbe_number": 23, "onset_of_direct_absorption_at_1_per_μm_eV": 2.94, "onset_above_band_gap_eV": 0.15, "onset_of_direct_absorption_at_10_per_μm_eV": 5.25, "direct_absorption_at_589_nm_per_μm": 0, "efficiency_of_an_ideal_solar_cell_0.5_μm_thick_by_direct_absorption_percent": 4.6}, "structure": {"cell": {"a": 7.261, "b": 12.575, "c": 8.383, "beta": 106.78}, "sites": [["Cs", "2a", 0, 0, 0], ["Cs", "4g", 0, 0.3317, 0], ["Ce", "4h", 0, 0.1665, 0.5], ["Y", "2d", 0, 0.5, 0.5], ["S", "4i", 0.2386, 0, 0.6867], ["S", "8j", 0.2238, 0.3381, 0.6858]], "relaxed_in": "r²SCAN+rVV10", "starting_structure": "a calculated one from the Alexandria database"}, "ground_state": {"method": "r²SCAN+rVV10", "program": "dft", "energy_above_hull_meV_per_atom": 6, "magnetic_order": "ferromagnetic", "kind_of_order_is_decided_in_this_method": false}, "notes_on_the_results": {"notes": ["Every transition is moved up by 2.19 eV, which makes the least direct gap 2.81 eV, as in HSE06. The band gap in HSE06 is 2.79 eV, and without phonons nothing is absorbed between the two.", "The transition across r²SCAN+rVV10's least direct gap, at the zone-boundary point k = (0, 1, 0), is weak: its Kane energy 2|p|²/m is 0.02 eV, as a mean over polarisations. The first transition at that point whose mean Kane energy is 1 eV or more lies 2.32 eV higher.", "Some polarisation reaches 1 per μm at 2.90 eV, and at 3.07 eV all of them do, a spread of 0.17 eV. The first polarisation lies along b and the last nearly perpendicular to the ab plane, 90° apart.", "Up to 10 eV, the mean ε₂, smoothed by 0.1 eV, has peaks of 0.26 at 3.2 eV, 4.9 at 6.3 eV and 8.3 at 9.3 eV.", "Sunlight (AM1.5G) offers 3.2 mA/cm² above the band gap of 2.79 eV, of which a film 500 nm thick on a mirror, with no reflection at its front, absorbs 2.0. With only the radiative loss of a perfect absorber with that gap, a film's efficiency would be 4.6%. That is as uncertain as the absorption near the edge.", "The shift exceeds the gap that it corrects, so the strength of the absorption near the edge is uncertain. Where that absorption is strong, the index is uncertain too, even at long wavelengths. In a magnet one shift for all transitions is crude, and those within an ion's own shell, which colour many such crystals, are missing. r²SCAN+rVV10 misplaces the f levels of Ce, so the transitions from or to them are unreliable.", "The remaining notes are on the crystal's structure and ground state.", "The magnetic order is undecided, since the lowest states are too close to rank with confidence.", "The gap depends on the order: in r²SCAN+rVV10 and on the same k-points, another state, with opposed spins and no net moment, has a gap that is 0.09 eV wider."]}, "run_times": {"this_property": ["HSE06 single point with band energies (12 atoms, 3×3×3 k-mesh, bands at 5 k-points, spin-polarised): 5.5 min on 16 vCPUs (Intel Xeon).", "r²SCAN+rVV10 single point with independent-particle optics, 2 runs (12 atoms, 100 k-points, spin-polarised): 96 s (1 k-point for the optics, 49 empty bands) and 8.6 min (94 empty bands, k·p interpolation between the k-points) on 16 vCPUs (Intel Xeon).", "Together these used 4.2 vCPU-hours."]}}